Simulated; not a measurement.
{"material": "amorphous SiO₂/largely crystalline HfO₂ with an oxide layer of 75% Dy and 25% Ge", "family": "dipole layers between amorphous silica and largely crystalline hafnia", "design": {"dopant": "Ge", "codopant": "Dy", "share": 75}, "added_cations_1e14_per_cm2": {"Dy": 5.44, "Ge": 1.81}, "method": "Learned potentials made this structure. NEP89 quenched the two films, and PET-MAD relaxed them, and then, with every mass set to 25 u, melted the middle of the stack at 5000 K, held it at 3200 K for 4.5 ps, cooled it to 1400 K in 9 ps and then to 100 K, and relaxed it. r²SCAN in our DFT code at 500 eV (PAW, Γ point, dipole correction) then relaxed it for up to 12 steps, towards 0.12 eV/Å. Atoms tagged 0 stayed where the potentials put them, and those tagged 2 moved as one body. The undoped stacks' and crystalline oxides' values were calculated beforehand in our DFT code, with the same PAW files. A threshold shift is the vacuum step of a blank, which is the same stack with a layer of HfO₂, less this stack's. The learned potential is poor for open 4f shells, so it melted Y in place of Dy, and only the DFT relaxation tells the two apart. There Dy is trivalent, with its 4f electrons held in the core, so their levels are left out of the gap.", "check_against_measurements": "This method missed its check: for six elements, differences between mean shifts were 0.32 V off, where 0.25 was allowed and predicting no change gives 0.44. That supports a large change's direction, and not its size. The other quantities are unchecked. Measured with Dy alone, in other stacks: about −0.25 V from a 1 nm cap, of which an unknown share reached the interface (Van Elshocht et al., Journal of Vacuum Science and Technology B 27, 209, 2009). No measured shift was compared for Ge.", "limits": "There is no silicon channel, gate metal or fixed charge, and the layer was put at the interface by hand. The potentials have no explicit long-range electrostatics. PET-MAD's energies favour large dipoles more than r²SCAN's do, so it probably exaggerates differences between layers. The slab's free faces can set its gap. The melt's height is fixed by an assumed volume for each oxide, which the added thickness mostly repeats.", "note": "This is one small glass. Its step scatters from glass to glass by 0.6 to 1.2 V, depending on the layer, so only the mean of many is a prediction. A state's shares are as our DFT code divides it among the atoms, and another division would give other shares.", "caution": "Some of these results are doubtful; see the notes after them.", "zero_of_the_shifts": "The blank only adds HfO₂ to HfO₂, which should shift nothing, yet its vacuum step lies 0.26 ± 0.05 V from that of the stack with no layer, for an unknown cause. So the zero of these shifts is unsure by about that much, and those from the blank were mostly more negative than the measured ones.", "threshold_shift_of_all_cells_V": {"mean": -0.312, "standard_error": 0.073, "cells": 125, "mean_from_the_stack_with_no_layer": -0.043}, "r2SCAN": {"vacuum_step_hafnia_less_silica_eV": -1.696, "slab_gap_eV": 4.234, "highest_filled_state_shares": {"O": 0.94, "Si": 0.02, "Hf": 0.02, "Dy": 0.01, "Ge": 0.0}, "lowest_empty_state_shares": {"O": 0.42, "Si": 0.0, "Hf": 0.57, "Dy": 0.01, "Ge": 0.0}, "threshold_shift_V": 0.006, "largest_force_left_eV_per_angstrom": 0.929, "dopants": {"Dy": {"effective_coordination_number": 5.8, "oxygen_bond_angstrom": 2.31, "share_of_its_oxygens_on_Si": 0.63, "share_of_its_oxygens_on_Hf": 0.57}, "Ge": {"effective_coordination_number": 3.92, "oxygen_bond_angstrom": 1.769, "share_of_its_oxygens_on_Si": 0.25, "share_of_its_oxygens_on_Hf": 0.38}}, "Si_O_Si_bridges": 37, "oxygens_on_one_Si": 22, "O_O_bonds": 0}, "structure_from_the_learned_potentials": {"cell_angstrom": [10.5, 10.5, 29.0], "elements": "O O O O O O O O O Si O O Si Si O Si Si Si O O O O O O O Si O O O O O Si O O O O O O O O O O Si Si Si O Si O O O Si O O O Si Si O O Si Si Si O Si O Si Si O O Si O Si Si O Hf O O O O O O O Hf Hf O O O Hf Hf O Hf O O O Hf Hf O Hf O O O Hf O O O O O O Hf O O O O Hf O O Hf O Hf Hf O O O O Hf O Hf O O O O O Hf O Hf Hf O Hf Hf O Hf O Hf O O O Dy Dy Dy O O O O O O Dy O O O Dy Dy O O Ge O Ge", "tags": "100100010010101110101101110110001101111000110010000000101110111110110000222121121221112121122211111112121211212221111122122112111222221221222122111111111111111111111", "positions_angstrom": [[4.384, 0.606, 9.713], [7.977, 2.748, 6.821], [0.426, 9.484, 7.403], [2.545, 6.667, 15.329], [2.584, 2.646, 5.693], [4.185, 0.449, 6.154], [9.515, 9.741, 5.216], [1.773, 5.927, 9.907], [2.039, 4.202, 7.72], [7.746, 1.691, 8.016], [2.238, 5.855, 12.683], [6.371, 1.012, 7.56], [2.688, 0.556, 9.277], [0.568, 9.525, 5.777], [7.897, 5.82, 12.733], [5.126, 4.519, 9.383], [1.347, 5.36, 11.389], [9.56, 9.828, 8.191], [2.806, 9.423, 9.253], [1.297, 8.131, 5.279], [8.365, 6.118, 10.126], [5.046, 8.688, 10.745], [8.597, 4.931, 5.579], [8.741, 8.102, 11.76], [7.592, 2.139, 9.558], [1.047, 9.38, 13.183], [0.085, 3.268, 6.191], [7.443, 7.811, 14.514], [4.508, 3.052, 9.092], [8.351, 9.051, 7.436], [9.152, 0.88, 8.021], [5.559, 10.349, 6.812], [1.352, 0.256, 14.067], [1.402, 3.784, 11.244], [2.138, 6.81, 7.455], [0.033, 10.11, 12.009], [9.735, 9.361, 9.697], [8.88, 2.434, 11.895], [2.219, 1.383, 10.571], [9.245, 4.48, 8.163], [2.243, 1.184, 7.846], [7.773, 6.522, 7.53], [8.886, 6.497, 11.596], [3.199, 5.989, 13.971], [9.147, 3.828, 6.655], [1.614, 5.299, 5.397], [8.528, 0.755, 16.866], [8.038, 7.598, 5.194], [1.598, 0.23, 5.444], [6.657, 4.666, 8.79], [1.607, 3.85, 6.201], [4.051, 5.562, 8.713], [10.165, 6.702, 6.559], [6.602, 9.758, 5.673], [7.672, 1.71, 11.136], [1.216, 6.734, 6.12], [0.095, 8.353, 13.948], [4.591, 6.657, 13.548], [4.465, 9.417, 9.485], [2.69, 1.112, 6.276], [7.697, 6.258, 14.33], [3.642, 4.473, 14.509], [9.208, 9.534, 11.213], [5.027, 4.396, 11.063], [3.058, 7.514, 16.617], [8.066, 5.465, 8.711], [6.161, 2.044, 11.718], [7.975, 0.081, 11.246], [8.619, 6.443, 6.158], [5.19, 9.317, 8.044], [2.451, 5.576, 8.468], [8.099, 9.102, 5.824], [5.544, 3.971, 21.989], [4.075, 7.472, 23.376], [2.779, 2.224, 23.751], [1.884, 7.45, 17.861], [5.221, 9.221, 23.802], [6.952, 5.609, 20.12], [7.781, 0.108, 15.595], [8.074, 3.973, 21.799], [9.035, 5.902, 15.275], [6.661, 5.721, 22.28], [1.41, 2.224, 22.276], [1.629, 2.345, 20.081], [4.152, 2.109, 19.608], [1.716, 4.083, 18.122], [1.412, 9.223, 22.274], [0.453, 5.746, 18.564], [10.472, 2.221, 23.803], [2.927, 0.484, 19.717], [9.829, 7.42, 18.026], [2.78, 9.226, 23.749], [2.778, 5.727, 23.75], [4.074, 0.471, 23.379], [8.314, 3.947, 19.675], [7.073, 4.0, 17.951], [3.144, 4.032, 19.619], [9.15, 10.126, 17.841], [4.35, 5.696, 19.868], [4.541, 3.998, 18.019], [0.409, 9.127, 18.432], [2.824, 7.473, 21.792], [0.995, 3.152, 13.934], [5.219, 5.72, 23.802], [4.316, 6.926, 17.457], [8.029, 5.724, 23.755], [9.527, 9.185, 19.976], [5.726, 5.699, 18.368], [0.294, 3.974, 21.99], [6.99, 9.223, 20.128], [0.295, 7.474, 21.989], [10.473, 9.223, 23.802], [9.325, 7.473, 23.382], [9.477, 2.14, 19.602], [6.893, 2.289, 20.128], [5.663, 2.329, 18.282], [1.682, 9.25, 20.068], [0.475, 2.459, 18.32], [4.073, 3.97, 23.38], [8.075, 0.473, 21.797], [9.476, 5.713, 19.939], [8.031, 2.225, 23.756], [8.076, 7.472, 21.797], [2.091, 0.095, 15.907], [1.711, 5.711, 20.107], [6.662, 2.223, 22.282], [4.192, 9.649, 19.285], [6.76, 2.538, 14.774], [5.244, 1.25, 16.672], [2.824, 0.473, 21.793], [5.546, 0.473, 21.99], [9.327, 0.471, 23.38], [0.296, 0.473, 21.986], [1.41, 5.724, 22.276], [4.259, 2.336, 10.927], [5.221, 2.222, 23.806], [6.662, 9.222, 22.279], [8.191, 0.285, 19.737], [5.548, 7.472, 21.988], [9.324, 3.972, 23.383], [8.03, 9.225, 23.754], [8.25, 7.467, 19.631], [2.822, 3.973, 21.795], [10.472, 5.723, 23.804], [0.546, 9.428, 16.415], [8.321, 3.913, 16.011], [5.668, 3.983, 13.288], [3.401, 7.678, 19.663], [1.57, 0.622, 18.044], [7.113, 7.124, 18.064], [2.732, 2.001, 15.758], [10.381, 5.977, 11.75], [7.43, 1.224, 17.975], [5.295, 10.438, 14.076], [4.633, 8.734, 12.88], [3.301, 9.047, 16.156], [2.495, 8.889, 12.709], [9.711, 4.183, 17.952], [0.512, 2.082, 12.121], [9.316, 8.192, 15.603], [9.601, 1.944, 16.611], [3.75, 2.515, 12.94], [2.654, 2.972, 14.312], [6.698, 5.105, 14.897], [6.14, 0.915, 15.178]]}, "structure_after_r2SCAN": {"cell_angstrom": [10.5, 10.5, 29.0], "elements": "O O O O O O O O O Si O O Si Si O Si Si Si O O O O O O O Si O O O O O Si O O O O O O O O O O Si Si Si O Si O O O Si O O O Si Si O O Si Si Si O Si O Si Si O O Si O Si Si O Hf O O O O O O O Hf Hf O O O Hf Hf O Hf O O O Hf Hf O Hf O O O Hf O O O O O O Hf O O O O Hf O O Hf O Hf Hf O O O O Hf O Hf O O O O O Hf O Hf Hf O Hf Hf O Hf O Hf O O O Dy Dy Dy O O O O O O Dy O O O Dy Dy O O Ge O Ge", "tags": "100100010010101110101101110110001101111000110010000000101110111110110000222121121221112121122211111112121211212221111122122112111222221221222122111111111111111111111", "positions_angstrom": [[4.433, 0.634, 9.742], [7.977, 2.748, 6.821], [0.426, 9.484, 7.403], [2.941, 6.894, 14.948], [2.584, 2.646, 5.693], [4.185, 0.449, 6.154], [9.515, 9.741, 5.216], [1.673, 5.958, 9.828], [2.039, 4.202, 7.72], [7.746, 1.691, 8.016], [2.367, 6.193, 12.43], [6.371, 1.012, 7.56], [2.743, 0.594, 9.271], [0.568, 9.525, 5.777], [7.872, 5.861, 12.686], [5.133, 4.538, 9.381], [1.42, 5.424, 11.337], [9.56, 9.828, 8.191], [2.85, 9.46, 9.292], [1.297, 8.131, 5.279], [8.392, 6.122, 10.117], [5.142, 8.702, 10.726], [8.597, 4.931, 5.579], [8.876, 8.11, 11.745], [7.618, 2.159, 9.545], [1.278, 9.657, 12.939], [0.085, 3.268, 6.191], [7.561, 8.047, 14.304], [4.513, 3.071, 9.121], [8.351, 9.051, 7.436], [9.152, 0.88, 8.021], [5.559, 10.349, 6.812], [1.413, 0.681, 13.673], [1.754, 3.869, 11.326], [2.138, 6.81, 7.455], [0.234, 10.218, 11.714], [9.688, 9.274, 9.657], [9.009, 2.522, 11.805], [2.243, 1.45, 10.522], [9.245, 4.48, 8.163], [2.243, 1.184, 7.846], [7.773, 6.522, 7.53], [8.949, 6.502, 11.563], [3.46, 6.154, 13.596], [9.147, 3.828, 6.655], [1.614, 5.299, 5.397], [9.269, 0.888, 16.108], [8.038, 7.598, 5.194], [1.598, 0.23, 5.444], [6.657, 4.666, 8.79], [1.607, 3.85, 6.201], [4.051, 5.562, 8.713], [10.165, 6.702, 6.559], [6.602, 9.758, 5.673], [7.766, 1.778, 11.119], [1.216, 6.734, 6.12], [0.331, 8.558, 13.592], [4.944, 6.619, 13.203], [4.512, 9.447, 9.502], [2.69, 1.112, 6.276], [7.848, 6.498, 14.259], [3.779, 4.624, 14.138], [9.306, 9.565, 11.184], [5.066, 4.468, 11.059], [3.83, 7.772, 15.988], [8.066, 5.465, 8.711], [6.279, 2.212, 11.688], [8.096, 0.146, 11.286], [8.619, 6.443, 6.158], [5.19, 9.317, 8.044], [2.451, 5.576, 8.468], [8.099, 9.102, 5.824], [6.486, 4.184, 21.184], [5.016, 7.685, 22.572], [3.72, 2.438, 22.947], [2.817, 7.783, 17.325], [6.162, 9.434, 22.997], [7.914, 5.854, 19.235], [8.424, 0.31, 14.849], [9.015, 4.186, 20.994], [9.38, 6.201, 14.814], [7.602, 5.934, 21.475], [2.352, 2.437, 21.472], [2.544, 2.56, 19.194], [5.085, 2.362, 18.916], [2.678, 4.383, 17.329], [2.353, 9.436, 21.47], [1.385, 5.952, 17.823], [11.414, 2.434, 22.998], [3.871, 0.7, 18.926], [10.72, 7.607, 17.333], [3.721, 9.439, 22.944], [3.719, 5.94, 22.946], [5.016, 0.684, 22.574], [9.283, 4.091, 18.851], [8.055, 4.097, 17.182], [4.095, 4.289, 18.812], [9.932, 10.167, 16.956], [5.35, 5.902, 18.953], [5.451, 4.171, 17.183], [1.341, 9.33, 17.765], [3.766, 7.686, 20.987], [0.9, 3.592, 13.883], [6.161, 5.934, 22.997], [5.16, 7.146, 16.643], [8.97, 5.937, 22.951], [10.456, 9.445, 19.223], [6.676, 5.869, 17.329], [1.236, 4.187, 21.185], [7.922, 9.385, 19.337], [1.237, 7.687, 21.184], [11.414, 9.436, 22.997], [10.267, 7.686, 22.577], [10.392, 2.266, 18.669], [7.848, 2.492, 19.361], [6.554, 2.544, 17.565], [2.656, 9.476, 19.356], [1.499, 2.681, 17.371], [5.015, 4.184, 22.575], [9.016, 0.686, 20.993], [10.437, 5.847, 19.17], [8.972, 2.438, 22.952], [9.017, 7.685, 20.993], [2.784, 0.223, 15.2], [2.681, 5.924, 19.345], [7.603, 2.436, 21.477], [5.148, 9.889, 18.474], [7.373, 2.828, 14.336], [5.807, 1.414, 16.073], [3.766, 0.686, 20.988], [6.488, 0.686, 21.185], [10.268, 0.685, 22.576], [1.237, 0.686, 21.181], [2.351, 5.938, 21.471], [4.32, 2.374, 10.965], [6.162, 2.435, 23.002], [7.604, 9.436, 21.474], [9.114, 0.494, 18.958], [6.49, 7.685, 21.184], [10.266, 4.185, 22.579], [8.971, 9.438, 22.95], [9.126, 7.629, 18.835], [3.763, 4.186, 20.99], [11.413, 5.936, 23.0], [1.476, 9.447, 15.73], [9.338, 3.997, 15.194], [5.953, 4.312, 13.163], [4.447, 7.897, 18.933], [2.457, 0.655, 17.327], [8.063, 7.392, 17.169], [2.721, 2.298, 15.536], [10.393, 5.838, 11.757], [8.171, 1.27, 17.234], [5.845, 10.74, 13.532], [5.099, 8.847, 12.891], [4.159, 9.208, 15.307], [2.888, 9.305, 12.856], [10.689, 4.374, 17.096], [0.619, 2.179, 12.036], [9.633, 8.405, 15.32], [10.332, 2.055, 15.875], [3.666, 2.449, 12.904], [2.616, 3.272, 14.071], [6.943, 5.416, 15.053], [6.776, 1.158, 14.616]]}, "notes_on_the_results": {"known_limit": "Where our DFT code holds a lanthanide's 4f shell in the core, it uses pslibrary's PAW files with an added f projector. That projector was set by agreement with VASP, so a repeat in VASP isn't wholly independent. "}, "run_times": ["melt and quench of 2 cells with the learned potential PET-MAD, 64 runs (165 atoms): 2,456 to 5,057 s each on 4 vCPUs (AMD EPYC, Intel Xeon).", "r²SCAN relaxation in our DFT code, 128 runs (165 atoms): 150 to 1,393 s each on 16 vCPUs (AMD EPYC, Intel Xeon).", "HSE06 single point in our DFT code, 3 runs (165 atoms): 461 to 1,679 s each on 16 vCPUs (AMD EPYC, Intel Xeon)."]}